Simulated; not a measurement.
{"formula": "Ta5Tc4Os", "space_group": "P4/mmm", "property": "plasma frequency and Fermi velocity", "method": {"name": "r²SCAN", "program": "The DFT code and BoltzTraP2 26.3.1", "known_error": "In our tests on 28 metals, its plasma frequencies missed the measured ones by 13% in the median and were mostly too high, most of all in the magnets Fe and FeSn, at 1.7 and 2.6 times the measured."}, "notes": ["BoltzTraP2 interpolated the bands from 2079 irreducible k-points. The sums over the Fermi surface are at 300 K, without spin–orbit coupling. The plasma frequency is Drude's, unscreened. All electrons are taken to have one mean free path λ, which isn't calculated. Correlations that make electrons heavier are left out."], "structure": {"cell": {"a": 3.169, "c": 15.87}, "sites": [["Ta", "1a", 0, 0, 0], ["Ta", "2g", 0, 0, 0.1991], ["Ta", "2g", 0, 0, 0.3972], ["Tc", "2h", 0.5, 0.5, 0.1001], ["Tc", "2h", 0.5, 0.5, 0.3007], ["Os", "1d", 0.5, 0.5, 0.5]], "relaxed_in": "r²SCAN", "starting_structure": "a calculated one from the Open Quantum Materials Database"}, "values": {"plasma_frequency_eV": 4.47, "rms_fermi_velocity_1e5_m_per_s": 6.83, "resistivity_times_mean_free_path_1e-16_ohm_m2": 17.5, "lowest_plasma_frequency_eV": 3.71, "highest_plasma_frequency_eV": 4.81, "resistivity_times_mean_free_path_along_best_axis_1e-16_ohm_m2": 15.0, "resistivity_times_mean_free_path_along_worst_axis_1e-16_ohm_m2": 26.0}, "ground_state": {"method": "r²SCAN", "program": "dft", "energy_above_hull_meV_per_atom": 17, "magnetic_order": "none"}, "notes_on_the_results": {"notes": ["The plasma frequency is 4.81 eV in the ab plane and 3.71 along c, with a root mean square of 4.47. On their own k-mesh, these sums have 0.26 states per eV and atom at the Fermi level.", "The resistivity times λ is 15.0 × 10⁻¹⁶ Ω m² in the ab plane and 26.0 along c, with a harmonic mean of 17.5."]}, "run_times": {"this_property": ["r²SCAN single point with band energies (10 atoms, 288 k-points, bands at 63 k-points): 28 s on 4 vCPUs (Intel Xeon).", "r²SCAN single point with band energies, 9 runs (10 atoms, 288 k-points): from 9 s (bands at 320 k-points) to 42 s (bands at 1,039 k-points) on 16 vCPUs, summing to 3.4 min.", "BoltzTraP2, band interpolation and Boltzmann transport, 5 runs (10 atoms, 10 bands): from 7 s (63 irreducible k-points) to 43 s (2,079 irreducible k-points) on 4 vCPUs (AMD EPYC), summing to 81 s.", "Together these used 62 vCPU-minutes."]}}